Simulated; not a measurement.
{"formula": "Bi6MgO8(SO4)2", "space_group": "C2", "property": "surface energy and band edges", "of": {"face": "(0 0 1)", "terminations": ["half a plane of O, with O at 0.73 Å beneath it as cut", "half a plane of O, with O at 0.73 Å beneath it as cut"]}, "method": {"name": "r²SCAN on a slab, with HSE06 for the band edges that are marked so", "program": "dft", "known_error": "In our tests on ten faces, ionisation energies were on average 0.4 eV off in HSE06 and 0.8 in r²SCAN, and up to 1.1 and 1.7 too low (MgO), and seven faces' affinities 0.3 and 0.4 eV off on average, and up to 0.9 and 1.2; the surface energy is untested."}, "notes": ["The cut leaves half of one plane on each side, and a face that ends in a whole plane can have very different values.", "The slab's two sides end in the same planes, but their atoms may lie differently, so its energy and stress are their means, and any pair of numbers has one for each.", "The slab is bare and stoichiometric. A learned potential (PET-OMat) chose its cut and starting positions, from which r²SCAN relaxed it, with its middle held. A reconstruction may have been missed.", "The remaining notes are on the crystal's structure and ground state.", "With spin–orbit coupling a gap in r²SCAN is usually too narrow, so it needn't be nearer the real one than the gap without."], "values": {"mean_surface_energy_J_per_m2": 0.61, "ionisation_energy_eV": [7.07, 7.11], "electron_affinity_eV": [3.5, 3.55], "ionisation_energy_hse06_eV": [7.61, 7.65], "electron_affinity_hse06_eV": [3.31, 3.35], "mean_tensile_surface_stress_averaged_over_directions_N_per_m": 0.1, "outer_atoms_move_out_from_slab_middle_A": [{"O": -0.28}, {"O": -0.2}]}, "structure": {"cell": {"a": 15.561, "b": 5.543, "c": 11.347, "beta": 131.86}, "sites": [["Bi", "4c", 0.0221, 0, 0.6946], ["Bi", "4c", 0.1535, 0.5054, 0.6458], ["Bi", "4c", 0.1607, 0.5785, 0.9906], ["Mg", "2a", 0, 0.9903, 0], ["S", "4c", 0.142, 0.4675, 0.2733], ["O", "2b", 0, 0.2777, 0.5], ["O", "2b", 0, 0.756, 0.5], ["O", "4c", 0.0695, 0.4964, 0.3143], ["O", "4c", 0.0929, 0.931, 0.9435], ["O", "4c", 0.1062, 0.244, 0.1775], ["O", "4c", 0.1194, 0.6778, 0.1726], ["O", "4c", 0.1621, 0.7285, 0.8111], ["O", "4c", 0.1729, 0.2338, 0.8141], ["O", "4c", 0.2348, 0.9549, 0.5868]], "relaxed_in": "r²SCAN", "starting_structure": "a guess, made by putting other elements into another crystal's structure, and relaxing or resizing it with learned potentials", "slab": {"atoms": 75, "thickness_A": 25.4, "surface_cell": {"a": 5.54, "b": 8.26, "gamma": 109.6}}}, "ground_state": {"method": "r²SCAN", "program": "dft", "energy_above_hull_meV_per_atom": 0, "magnetic_order": "none"}, "notes_on_the_results": {"notes": ["The cut breaks 9.3 Bi–O (2.18 to 2.52 Å) bonds per nm², besides 4.6 Bi–O (3.03 Å) contacts, for the two new faces together.", "The values leave out spin–orbit coupling, which takes the crystal's gap from 3.56 to 3.24 eV, and can move both band edges.", "The remaining notes are on the crystal's structure and ground state.", "Without spin–orbit coupling, a wide gap in r²SCAN of an oxide of Bi is typically within about 10% of the measured edge of absorption."]}, "run_times": {"this_property": ["The learned potential PET-OMat, first guess at the structure, which DFT may not use (25 atoms): 13 s on 4 vCPUs (AMD EPYC).", "The learned potential PET-OMat, screening and relaxations of candidate slabs, 4 runs: from 3.0 min (at most 128 atoms, 1 face) to 14 min (at most 128 atoms, 15 faces) on 16 vCPUs (AMD EPYC), summing to 27 min.", "r²SCAN relaxation in a fixed cell, 5 runs (6 k-points, cell with vacuum): from 4.3 min (50 atoms, 10 steps) to 13 min (75 atoms, 11 steps) on 16 vCPUs, summing to 41 min.", "r²SCAN single point, 8 runs (cell with vacuum): from 26 s (50 atoms, 6 k-points) to 2.4 min (75 atoms, 12 k-points) on 16 vCPUs, summing to 9.1 min.", "r²SCAN single point, 3 runs (25 atoms): from 33 s (36 k-points) to 37 s (40 k-points) on 4 vCPUs (Intel Xeon), summing to 1.8 min.", "r²SCAN single point with band energies, 2 runs (75 atoms, cell with vacuum): 5.6 min (8 k-points, bands at 18 k-points) and 10 min (12 k-points, bands at 29 k-points) on 16 vCPUs (Intel Xeon).", "r²SCAN single point with band energies (25 atoms, 24 k-points, bands at 1 k-point): 28 s on 4 vCPUs (Intel Xeon).", "HSE06 single point with band energies (25 atoms, 24 k-points, bands at 1 k-point): 2.9 min on 16 vCPUs (AMD EPYC).", "HSE06 single point, 2 runs (50 atoms, 6 k-points, cell with vacuum): 10 to 28 min each on 16 vCPUs (AMD EPYC).", "Together these used 36 vCPU-hours.", "These runs were for 3 cuts of its faces together."]}}